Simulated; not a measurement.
{"formula": "Fe2Cr3O12", "space_group": "P-1", "property": "altermagnetism and spin splitting", "method": {"name": "r²SCAN+U (U = 2.5 eV on Fe and 1 eV on Cr)", "program": "dft", "known_error": "Its classing of a given order agreed with a second analysis for all 137 antiferromagnets in our tests, so it is as sure as the calculated order and structure."}, "notes": ["These values belong to the calculated collinear order, which may well not be the real one, and another order would have others.", "The remaining notes are on the crystal's structure and ground state.", "In our tests on oxides, the gap in r²SCAN with a U missed measured ones by 0.5 eV on average, and was about as often too wide as too narrow.", "r²SCAN+U can choose the wrong magnetic order, or give one to a crystal that really has none."], "values": {"is_altermagnet": false, "largest_spin_moment_within_a_sphere_μB": 3.94}, "structure": {"cell": {"a": 6.588, "b": 8.327, "c": 9.811, "alpha": 108.18, "beta": 104.91, "gamma": 103.09}, "sites": [["Fe", "2i", 0.0548, 0.2095, 0.0165], ["Fe", "2i", 0.3708, 0.9553, 0.6082], ["Cr", "2i", 0.1254, 0.1115, 0.3406], ["Cr", "2i", 0.2184, 0.6603, 0.2551], ["Cr", "2i", 0.3992, 0.742, 0.8679], ["O", "2i", 0.0162, 0.6992, 0.1449], ["O", "2i", 0.0834, 0.0548, 0.1507], ["O", "2i", 0.1006, 0.9934, 0.6398], ["O", "2i", 0.1782, 0.3174, 0.4166], ["O", "2i", 0.1935, 0.4477, 0.1858], ["O", "2i", 0.2144, 0.7203, 0.4304], ["O", "2i", 0.2347, 0.804, 0.9613], ["O", "2i", 0.2965, 0.5362, 0.766], ["O", "2i", 0.3383, 0.0525, 0.4298], ["O", "2i", 0.3465, 0.2104, 0.0096], ["O", "2i", 0.4226, 0.8547, 0.7546], ["O", "2i", 0.4555, 0.7829, 0.261]], "relaxed_in": "r²SCAN+U (U = 2.5 eV on Fe and 1 eV on Cr)", "starting_structure": "a calculated one from the Materials Project"}, "ground_state": {"method": "r²SCAN+U", "program": "dft", "energy_above_hull_meV_per_atom": 25, "magnetic_order": "antiferromagnetic"}, "notes_on_the_results": {"notes": ["In the calculated order, spins are opposed in all of the Fe2–Fe2 pairs at 3.20 Å and in all of the Fe1–Fe1 pairs at 3.29 Å. An element's sites are numbered as they come in the structure. The real crystal's pattern can be another.", "It isn't an altermagnet, since an inversion takes one spin's atoms to the other's, which makes the two spins' bands the same at every k-point. None of the orders that were searched is one.", "The remaining notes are on the crystal's structure and ground state.", "The crystal lies 25 meV per atom above another structure of this formula, one from the Materials Project in space group Pbcn."]}}